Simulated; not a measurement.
{"formula": "Zr3Pd5", "space_group": "P4/mmm", "property": "relaxed structure and formation energy", "method": {"name": "r²SCAN", "program": "dft", "known_error": "On alloys and other crystals with few anions or none in our tests, it missed measured formation enthalpies by 0.05 eV per atom and volumes by 1.5% on average. Its competing phases and elements may have used any of our builds. Put on one zero, their energies agreed within 0.13 meV per atom in nine of ten, but about one magnetic run in fifty ended in another state."}, "notes": ["A learned potential took the relaxation's first steps, and DFT finished it. No distortion of lower symmetry was looked for, except any that an order of spins or orbitals brings, so the crystal may be unstable against one.", "The hull is built from a list of measured and predicted phases of these elements, in the same method. Most of those were relaxed by a learned potential and then loosely by DFT, which in a few left the potential's cell as it was.", "In our tests the cohesive energies of 22 transition metals missed by 0.4 eV per atom on average, and a compound carries its elements' errors in proportion.", "The states at the Fermi level are averaged over about 0.1 eV.", "A label such as Zr1 counts that element's sites, in the structure's order.", "The formation energy is relative to ω-Zr (lower in r²SCAN than its usual form) and fcc Pd (ferromagnetic in r²SCAN, unlike the real metal; the moments lower that metal by about 10 meV per Pd atom).", "Our list of phases has no other structure of this formula, so none was compared."], "structure": {"cell": {"a": 3.461, "c": 11.73}, "sites": [["Zr", "1a", 0, 0, 0], ["Zr", "2h", 0.5, 0.5, 0.36], ["Pd", "1b", 0, 0, 0.5], ["Pd", "2g", 0, 0, 0.2517], ["Pd", "2h", 0.5, 0.5, 0.121]], "relaxed_in": "r²SCAN", "before_relaxation": {"source": "a calculated one from the Open Quantum Materials Database", "space_group": "P4/mmm", "cell": {"a": 3.479, "c": 11.766}, "sites": [["Zr", "1a", 0, 0, 0], ["Zr", "2h", 0.5, 0.5, 0.3608], ["Pd", "1b", 0, 0, 0.5], ["Pd", "2g", 0, 0, 0.2519], ["Pd", "2h", 0.5, 0.5, 0.1211]]}}, "values": {"formation_energy_eV_per_atom": -0.761, "energy_above_hull_meV_per_atom": 11, "cohesive_energy_eV_per_atom": 5.46, "band_gap_eV": 0.0, "states_at_fermi_level_per_eV_per_atom": 0.46, "unenhanced_sommerfeld_coefficient_mJ_per_K2_per_mol_of_atoms": 1.09, "density_g_per_cm3": 9.53, "volume_Å3_per_atom": 17.56, "magnetic_order": "none", "dimensions_of_bonding": 3, "is_polar": false, "nearest_neighbours_Å": {"Zr–Pd": 2.76, "Pd–Pd": 2.84}, "neighbours": {"Zr1": "10 Pd (8 at 2.83 and 2 at 2.95 Å) and 4 Zr at 3.46 Å", "Zr2": "9 Pd (4 at 2.76, 1 at 2.80 and 4 at 2.95 Å) and 5 Zr (1 at 3.28 and 4 at 3.46 Å)", "Pd1": "6 Pd (2 at 2.91 and 4 at 3.46 Å) and 8 Zr at 2.95 Å", "Pd2": "5 Zr (4 at 2.76 and 1 at 2.95 Å) and 5 Pd (4 at 2.89 and 1 at 2.91 Å)", "Pd3": "5 Zr (1 at 2.80 and 4 at 2.83 Å) and 5 Pd (1 at 2.84 and 4 at 2.89 Å)"}, "lowest_mixture_of_other_formulas": [{"formula": "Zr7Pd10", "space_group": "Cmce", "share_of_atoms": 0.773, "formation_energy_eV_per_atom": -0.75, "structure_is_by_analogy": true}, {"formula": "ZrPd3", "space_group": "P6_3/mmc", "share_of_atoms": 0.227, "formation_energy_eV_per_atom": -0.847, "structure_is_from": "the Materials Project"}], "energy_above_that_mixture_meV_per_atom": 11}, "notes_on_the_results": {"notes": ["The relaxed crystal is itself among the listed phases, one built by analogy with a form of Ti₃Pd₅.", "No lower state came from starting with parallel or opposed spins."]}, "run_times": {"relaxation_and_ground_state": ["The learned potential PET-MAD, first guess at the structure, which DFT may not use (8 atoms): 13 s on 4 vCPUs (AMD EPYC).", "r²SCAN single point, 11 runs: from 7 s (8 atoms, 64 k-points, spin-polarised) to 36 s (16 atoms, 128 k-points, spin-polarised, light settings) on 4 vCPUs (AMD EPYC), summing to 3.0 min.", "r²SCAN single point (16 atoms, 128 k-points, spin-polarised, light settings): 16 s on 16 vCPUs (AMD EPYC).", "r²SCAN relaxation (8 atoms, 256 k-points, 5 steps): 10 s on 4 vCPUs (AMD EPYC).", "r²SCAN relaxation (8 atoms, 588 k-points, 4 steps): 10 s on 16 vCPUs (AMD EPYC).", "r²SCAN single point with band energies (8 atoms, 324 k-points, bands at 170 k-points): 16 s on 4 vCPUs (AMD EPYC).", "Together these used 22 vCPU-minutes."]}}